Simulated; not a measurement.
{"formula": "Ca2SiS4", "space_group": "Fddd", "property": "relaxed structure and formation energy", "method": {"name": "r²SCAN", "program": "dft", "known_error": "On compounds other than oxides and halides in our tests, it missed measured formation enthalpies by 0.06 eV per atom and volumes by 1.6% on average. Its competing phases and elements may have used any of our builds. Put on one zero, their energies agreed within 0.13 meV per atom in nine of ten, but about one magnetic run in fifty ended in another state."}, "notes": ["A learned potential took the relaxation's first steps, and DFT finished it. No distortion of lower symmetry was looked for, except any that an order of spins or orbitals brings, so the crystal may be unstable against one.", "The hull is built from a list of measured and predicted phases of these elements, in the same method. Most of those were relaxed by a learned potential and then loosely by DFT, which in a few left the potential's cell as it was.", "The formation energy is relative to fcc Ca, diamond Si and orthorhombic S₈.", "The gap in r²SCAN is typically 20 to 30% too narrow, by our tests."], "values": {"formation_energy_eV_per_atom": -1.718, "energy_above_hull_meV_per_atom": 54, "cohesive_energy_eV_per_atom": 4.67, "band_gap_eV": 3.01, "gap_is_direct": false, "least_direct_gap_eV": 3.17, "density_g_per_cm3": 2.32, "volume_Å3_per_atom": 24.21, "magnetic_order": "none", "dimensions_of_bonding": 3, "is_polar": false, "nearest_neighbours_Å": {"Si–S": 2.13, "Ca–S": 2.81}, "neighbours": {"Ca": "6 S (2 at 2.81, 2 at 2.84 and 2 at 2.95 Å) [distorted CaS₆ trigonal prism]", "Si": "4 S at 2.13 Å [SiS₄ tetrahedron, angles 103 to 116°]", "S": "1 Si at 2.13 Å and 3 Ca (1 at 2.81, 1 at 2.84 and 1 at 2.95 Å)"}, "shortest_distances_of_other_pairs_Å": {"Ca–Si": 3.64, "Ca–Ca": 3.93}, "lowest_mixture_of_other_formulas": [{"formula": "CaS", "space_group": "Fm-3m", "share_of_atoms": 0.571, "formation_energy_eV_per_atom": -2.461, "structure_is_from": "the Materials Project"}, {"formula": "SiS2", "space_group": "Ibam", "share_of_atoms": 0.429, "formation_energy_eV_per_atom": -0.759, "structure_is_from": "the Materials Project"}], "energy_above_that_mixture_meV_per_atom": 14}, "structure": {"origin_choice": 2, "cell": {"a": 7.457, "b": 12.039, "c": 15.099}, "sites": [["Ca", "16f", 0.125, 0.4269, 0.125], ["Si", "8a", 0.125, 0.125, 0.125], ["S", "32h", 0.0384, 0.2646, 0.4497]], "relaxed_in": "r²SCAN", "before_relaxation": {"source": "a calculated one from the Alexandria database", "space_group": "Fddd", "origin_choice": 2, "cell": {"a": 7.492, "b": 12.101, "c": 15.155}, "sites": [["Ca", "16f", 0.125, 0.4265, 0.125], ["Si", "8a", 0.125, 0.125, 0.125], ["S", "32h", 0.0386, 0.2642, 0.4497]]}}, "notes_on_the_results": {"notes": ["Through its 6 S, Ca shares edges with 4 Ca and 1 Si, and corners with 4 Ca (Ca–S–Ca 132°) and 4 Si. Through its 4 S, Si shares edges with 2 Ca, and corners with 8 Ca.", "The crystal lies 54 meV per atom above another structure of this formula, one from the Materials Project in space group Pnma. That structure has a formation energy of −1.772 eV per atom and 24.7 Å³ per atom, and is listed with 28 atoms in its primitive cell. On its own mesh of k-points, that structure's gap is 3.6 eV in r²SCAN. The Materials Project or the COD lists a sample in that space group.", "No moments survive from a start with parallel spins.", "The band gap is indirect, from a point near k = (0, 0.53, 0) to Γ. At their nearest, the two edges' k-points lie 0.28 Å⁻¹ apart. The least direct gap lies at Γ. Here k is in the reciprocal axes of the conventional cell."]}, "run_times": {"relaxation_and_ground_state": ["The learned potential PET-MAD, first guess at the structure, which DFT may not use (14 atoms): 13 s on 4 vCPUs (AMD EPYC).", "r²SCAN single point, 2 runs (14 atoms): 13 s (32 k-points, spin-polarised) and 14 s (108 k-points) on 4 vCPUs.", "r²SCAN relaxation (14 atoms, 32 k-points, 5 steps): 15 s on 4 vCPUs (AMD EPYC).", "r²SCAN single point with band energies (14 atoms, 32 k-points, bands at 65 k-points): 9 s on 16 vCPUs (AMD EPYC).", "r²SCAN single point with band energies (14 atoms, 32 k-points, bands at 12 k-points): 12 s on 4 vCPUs (AMD EPYC).", "Together these used 6.9 vCPU-minutes."]}}